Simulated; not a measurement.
{"formula": "Ag2ZnGa", "space_group": "Imm2", "property": "orbital make-up of the electronic states", "method": {"name": "r²SCAN, with Löwdin's projections of the states", "program": "our DFT code", "known_error": "In our tests on 61 crystals, our DFT code and VASP agreed within 0.05 eV on a centre and 1 point on a share nine times in ten, but another choice of orbitals often changes a share by 10 to 60% of itself, and typically moves a centre by 0.1 eV, or by 0.3 for an early metal's d and 0.7 for a metal's p."}, "notes": ["Our DFT code projects the states on free atoms' orbitals, made orthogonal by Löwdin's method, and our own script averages over energy, so counts and shares are approximate.", "A shell's centre is the mean energy of the middle 80% of its filled states, over all its element's atoms, and its marks are the means around their 10% and 90% points. Its count includes its share of the bonds, so a formally empty shell has one too.", "In our tests against measurement (in arXiv:1505.05245 and arXiv:2007.11150), r²SCAN put the d states of Zn and Cd 1.6 to 3.2 eV too high.", "Energies are from the Fermi level, and states are counted down to −12 eV, or −17 for Zn 3d, Ga 4s and Ga 4p. A shell may have gaps between its marks, so its centre is a mean and needn't be a level. Weight in a distant band can pull a mark far out, and the centre too.", "Densities of states are of both spins, and are converged to about 5%, except beside narrow peaks and in dips. Those at the Fermi level are averaged over about 0.1 eV, so beside a steep edge they take in its tail."], "caution": "Some of these results are doubtful; see the notes after them.", "structure": {"cell": {"a": 2.933, "b": 8.765, "c": 5.055}, "sites": [["Ag", "4d", 0, 0.2528, 0], ["Zn", "2a", 0, 0, 0.3295], ["Ga", "2b", 0, 0.5, 0.3344]], "relaxed_in": "r²SCAN", "starting_structure": "a calculated one from the Alexandria database"}, "values": {"filled_shells": {"Ag 4d": {"electrons_per_atom": 9.8, "centre_eV": -5.36, "lower_mark_eV": -6.7, "upper_mark_eV": -4.1}, "Zn 3d": {"electrons_per_atom": 10.0, "centre_eV": -7.79, "lower_mark_eV": -8.1, "upper_mark_eV": -7.1}, "Ga 4s": {"electrons_per_atom": 1.4, "centre_eV": -6.46, "lower_mark_eV": -9.6, "upper_mark_eV": -1.6}, "Ga 4p": {"electrons_per_atom": 2.7, "centre_eV": -3.78, "lower_mark_eV": -7.8, "upper_mark_eV": -0.7}}, "states_at_the_fermi_level_per_eV_per_atom": 0.25, "mean_states_per_eV_per_atom_in_ranges_from_the_fermi_level": {"−1.5 to 0 eV": 0.29, "−0.3 to 0 eV": 0.25, "0 to 0.3 eV": 0.24, "0 to 1.5 eV": 0.24}, "shares_at_the_fermi_level_percent": {"Ga 4p": 37, "Ga 4s": 10, "Ag 4d": 9, "Zn 3d": 1, "the rest": 44}, "states_at_the_fermi_level_per_eV_per_atom_of_its_element": {"Ag 4d": 0.047, "Zn 3d": 0.006, "Ga 4s": 0.096, "Ga 4p": 0.37}}, "ground_state": {"method": "r²SCAN", "program": "our DFT code", "energy_above_hull_meV_per_atom": 30, "magnetic_order": "none"}, "notes_on_the_results": {"notes": ["Within 1.5 eV of the Fermi level the density of states, per eV and atom and averaged over about 0.1 eV, is highest (0.33) at −1.10 eV. Within 1.5 eV of the Fermi level it is lowest (0.22) at +0.85 eV.", "The rest of the states lies in shells that aren't named, such as most elements' outer s, or in no orbital, as between the atoms. At the Fermi level it is so large that the named shells are a poor description. Most metals' empty p shells aren't projected on, so their neighbours' counts and shares take in part of that weight.", "The remaining notes are on the crystal's structure and ground state.", "The crystal's relaxation began in space group C2 with 4 atoms in the primitive cell, and ended within 0.03 Å of the higher symmetry of space group Imm2.", "Learned potentials relaxed some other structures of this formula and put them higher, and DFT didn't calculate them, so one may still be lower."]}, "run_times": {"this_property": ["Our DFT code, r²SCAN single point with density of states (4 atoms, 13×13×13 k-mesh, 24×24×24 k-mesh for the density of states): 36 s on 16 vCPUs (AMD EPYC)."]}}